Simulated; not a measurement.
{"material": "amorphous SiO₂/largely crystalline HfO₂ with an oxide layer of 75% Sc and 25% Ge", "family": "dipole layers between amorphous silica and largely crystalline hafnia", "design": {"dopant": "Ge", "codopant": "Sc", "share": 75}, "added_cations_1e14_per_cm2": {"Ge": 1.81, "Sc": 5.44}, "method": "Learned potentials made this structure. NEP89 quenched the two films, and PET-MAD relaxed them, and then, with every mass set to 25 u, melted the middle of the stack at 5000 K, held it at 3200 K for 4.5 ps, cooled it to 1400 K in 9 ps and then to 100 K, and relaxed it. r²SCAN at 500 eV (PAW, Γ point, dipole correction) then relaxed it for up to 12 steps, towards 0.12 eV/Å. Atoms tagged 0 stayed where the potentials put them, and those tagged 2 moved as one body. The undoped stacks' and crystalline oxides' values were calculated beforehand in the DFT code, with the same PAW files. A threshold shift is the vacuum step of a blank, which is the same stack with a layer of HfO₂, less this stack's.", "check_against_measurements": "This method missed its check: for six elements, differences between mean shifts were 0.32 V off, where 0.25 was allowed and predicting no change gives 0.44. That supports a large change's direction, and not its size. The other quantities are unchecked. No measured shift was compared for Ge. Measured with Sc alone, in other stacks: −0.05 V for a whole film of its oxide, with fixed charge taken out (Adachi et al., ECS Transactions 11(4), 157, 2007).", "limits": "There is no silicon channel, gate metal or fixed charge, and the layer was put at the interface by hand. The potentials have no explicit long-range electrostatics. PET-MAD's energies favour large dipoles more than r²SCAN's do, so it probably exaggerates differences between layers. The slab's free faces can set its gap. The melt's height is fixed by an assumed volume for each oxide, which the added thickness mostly repeats.", "note": "This is one small glass. Its step scatters from glass to glass by 0.6 to 1.2 V, depending on the layer, so only the mean of many is a prediction. A state's shares are as the DFT code divides it among the atoms, and another division would give other shares.", "zero_of_the_shifts": "The blank only adds HfO₂ to HfO₂, which should shift nothing, yet its vacuum step lies 0.26 ± 0.05 V from that of the stack with no layer, for an unknown cause. So the zero of these shifts is unsure by about that much, and those from the blank were mostly more negative than the measured ones. This layer's mean shift is negative from the blank and positive from the stack with no layer, so the calculation doesn't show which way it moves a threshold.", "threshold_shift_of_all_cells_V": {"mean": -0.05, "standard_error": 0.074, "cells": 128, "mean_from_the_stack_with_no_layer": 0.215}, "r2SCAN": {"vacuum_step_hafnia_less_silica_eV": -0.906, "slab_gap_eV": 4.327, "highest_filled_state_shares": {"Si": 0.0, "O": 0.95, "Hf": 0.04, "Ge": 0.0, "Sc": 0.0}, "lowest_empty_state_shares": {"Si": 0.01, "O": 0.42, "Hf": 0.52, "Ge": 0.01, "Sc": 0.03}, "threshold_shift_V": -1.496, "largest_force_left_eV_per_angstrom": 0.392, "dopants": {"Ge": {"effective_coordination_number": 3.93, "oxygen_bond_angstrom": 1.758, "share_of_its_oxygens_on_Si": 0.38, "share_of_its_oxygens_on_Hf": 0.5}, "Sc": {"effective_coordination_number": 4.67, "oxygen_bond_angstrom": 2.048, "share_of_its_oxygens_on_Si": 0.48, "share_of_its_oxygens_on_Hf": 0.43}}, "Si_O_Si_bridges": 39, "oxygens_on_one_Si": 18, "O_O_bonds": 0}, "structure_from_the_learned_potentials": {"cell_angstrom": [10.5, 10.5, 29.0], "elements": "Si O O O O O Si Si Si O O Si O O O O Si O Si O O Si Si O O O Si O O Si O O Si Si O Si O Si O O Si Si Si O O O O O Si O O O O O O O O O Si O O O Si O Si O Si O O O Si O Hf Hf Hf O O O O O O O O O O O O Hf Hf Hf O O Hf Hf Hf O Hf Hf O Hf Hf O O O O O Hf O O O Hf Hf O Hf O O O Hf O Hf O O O O O O O O Hf O O O O O O Hf Hf Hf O Hf O O O O O Ge Sc Sc O Ge O O O O O Sc Sc O Sc O O O Sc O O", "tags": "111000101110100101011000000101000111100011001001010100101011011010010101222211222112211111121122212121211122111121112212211112222212212122211122111111111111111111111", "positions_angstrom": [[8.989, 6.259, 11.349], [9.038, 5.376, 9.988], [3.856, 2.514, 11.031], [1.648, 9.165, 5.746], [3.771, 7.743, 5.368], [7.476, 1.032, 6.009], [2.434, 3.384, 11.024], [8.667, 5.42, 8.422], [8.088, 1.748, 15.131], [3.902, 0.66, 13.831], [5.904, 4.214, 10.976], [5.131, 8.196, 6.155], [5.467, 7.009, 11.256], [7.151, 5.95, 8.303], [3.136, 3.356, 7.312], [8.037, 10.482, 15.216], [9.757, 3.975, 6.4], [6.595, 2.266, 15.38], [4.71, 3.02, 7.284], [3.697, 8.824, 12.373], [2.048, 4.115, 9.617], [0.182, 9.459, 6.362], [2.316, 7.725, 6.065], [6.136, 0.165, 8.032], [9.752, 8.157, 6.025], [8.655, 4.036, 7.589], [6.038, 0.501, 6.472], [0.519, 3.37, 13.637], [9.465, 2.635, 5.595], [0.032, 4.914, 13.706], [4.958, 1.707, 6.346], [1.26, 6.576, 5.646], [10.224, 6.617, 6.21], [4.507, 8.295, 11.065], [5.151, 5.388, 13.261], [5.344, 2.789, 10.408], [7.583, 5.949, 12.091], [5.891, 5.716, 7.314], [1.317, 1.88, 8.613], [0.708, 3.971, 7.117], [6.354, 0.033, 9.674], [5.988, 5.6, 11.923], [0.189, 0.71, 8.772], [9.818, 6.382, 7.782], [9.09, 10.015, 12.504], [0.458, 9.828, 7.938], [9.933, 0.17, 5.646], [6.291, 1.453, 10.524], [9.016, 1.282, 6.363], [2.674, 4.299, 12.332], [6.062, 6.858, 6.14], [10.254, 0.112, 10.293], [9.345, 1.273, 7.983], [4.539, 5.926, 8.205], [3.427, 7.743, 9.983], [2.402, 7.455, 7.675], [9.26, 7.876, 10.999], [9.585, 5.311, 5.472], [3.809, 9.521, 13.854], [1.278, 5.769, 14.366], [4.741, 8.423, 7.726], [5.278, 9.544, 10.375], [9.104, 9.51, 10.914], [5.104, 2.772, 8.828], [4.723, 6.483, 16.754], [5.697, 9.625, 5.649], [1.774, 3.389, 8.182], [10.153, 5.667, 12.302], [5.662, 4.224, 6.714], [9.259, 2.269, 16.204], [3.788, 7.325, 8.482], [7.804, 9.869, 10.031], [4.457, 4.52, 23.192], [7.957, 9.773, 23.21], [6.207, 1.856, 22.095], [7.957, 0.741, 21.818], [4.06, 10.338, 18.987], [0.888, 2.277, 17.904], [6.209, 8.478, 23.579], [4.458, 3.267, 21.607], [7.961, 8.522, 21.624], [9.722, 7.266, 19.971], [6.38, 4.519, 19.5], [6.205, 5.668, 23.624], [6.204, 0.422, 23.631], [2.681, 2.225, 19.946], [6.038, 2.109, 20.037], [0.967, 3.513, 19.513], [4.709, 8.539, 19.505], [6.347, 8.913, 16.019], [6.204, 7.24, 20.002], [4.457, 0.74, 21.81], [9.863, 4.22, 16.825], [2.511, 6.074, 18.264], [4.457, 9.774, 23.207], [0.957, 0.741, 21.81], [0.957, 4.522, 23.197], [9.839, 0.895, 18.117], [4.46, 8.52, 21.623], [7.891, 3.286, 19.49], [7.956, 4.52, 23.195], [4.443, 2.376, 17.853], [2.707, 0.424, 23.628], [6.508, 9.603, 19.256], [1.241, 10.439, 19.051], [7.889, 1.628, 18.289], [2.709, 7.11, 22.104], [9.704, 3.228, 23.57], [9.972, 6.382, 16.492], [9.83, 2.009, 19.993], [4.605, 3.703, 19.485], [0.727, 8.579, 19.426], [9.71, 8.481, 23.58], [7.945, 8.153, 19.321], [4.456, 5.427, 17.983], [3.559, 3.274, 14.766], [7.958, 5.996, 21.812], [9.706, 1.859, 22.099], [9.388, 9.581, 18.95], [9.709, 7.111, 22.105], [2.709, 5.669, 23.625], [1.218, 4.751, 17.674], [7.955, 4.697, 17.036], [7.675, 7.83, 17.314], [2.761, 7.536, 19.847], [2.708, 3.229, 23.562], [0.953, 3.268, 21.613], [9.708, 0.424, 23.632], [2.707, 1.857, 22.093], [7.957, 3.268, 21.61], [9.222, 4.898, 14.691], [9.707, 5.669, 23.625], [0.959, 5.993, 21.811], [2.7, 4.732, 19.766], [0.958, 8.519, 21.623], [8.056, 6.274, 15.871], [0.957, 9.775, 23.206], [6.208, 7.111, 22.103], [6.206, 3.226, 23.564], [2.686, 1.082, 18.276], [5.64, 0.123, 16.61], [2.746, 0.867, 16.241], [4.459, 5.993, 21.806], [2.707, 8.481, 23.577], [1.073, 0.833, 13.906], [1.454, 10.462, 15.386], [10.235, 1.696, 12.693], [5.978, 0.842, 18.482], [7.788, 8.019, 14.566], [8.929, 9.291, 14.181], [9.605, 4.26, 18.914], [5.977, 6.457, 15.789], [0.2, 10.346, 16.55], [4.806, 7.975, 17.462], [8.59, 1.986, 13.624], [4.712, 1.786, 15.674], [2.551, 2.238, 13.41], [1.396, 2.231, 11.504], [3.386, 5.116, 14.072], [5.098, 8.858, 14.526], [2.482, 9.087, 14.798], [10.486, 8.68, 14.545], [1.031, 7.341, 15.668], [3.245, 6.338, 16.037], [1.391, 7.725, 17.709]]}, "structure_after_r2SCAN": {"cell_angstrom": [10.5, 10.5, 29.0], "elements": "Si O O O O O Si Si Si O O Si O O O O Si O Si O O Si Si O O O Si O O Si O O Si Si O Si O Si O O Si Si Si O O O O O Si O O O O O O O O O Si O O O Si O Si O Si O O O Si O Hf Hf Hf O O O O O O O O O O O O Hf Hf Hf O O Hf Hf Hf O Hf Hf O Hf Hf O O O O O Hf O O O Hf Hf O Hf O O O Hf O Hf O O O O O O O O Hf O O O O O O Hf Hf Hf O Hf O O O O O Ge Sc Sc O Ge O O O O O Sc Sc O Sc O O O Sc O O", "tags": "111000101110100101011000000101000111100011001001010100101011011010010101222211222112211111121122212121211122111121112212211112222212212122211122111111111111111111111", "positions_angstrom": [[9.178, 6.369, 11.224], [9.113, 5.344, 9.963], [4.181, 2.844, 11.169], [1.648, 9.165, 5.746], [3.771, 7.743, 5.368], [7.476, 1.032, 6.009], [2.658, 3.648, 10.966], [8.667, 5.42, 8.422], [8.553, 1.789, 14.967], [4.54, 0.414, 13.608], [6.304, 4.309, 10.753], [5.131, 8.196, 6.155], [5.784, 7.041, 10.925], [7.151, 5.95, 8.303], [3.136, 3.356, 7.312], [8.466, 10.538, 15.214], [9.757, 3.975, 6.4], [7.096, 2.418, 15.202], [4.71, 3.02, 7.284], [4.096, 8.548, 12.442], [2.134, 4.192, 9.529], [0.182, 9.459, 6.362], [2.316, 7.725, 6.065], [6.136, 0.165, 8.032], [9.752, 8.157, 6.025], [8.655, 4.036, 7.589], [6.038, 0.501, 6.472], [0.668, 3.545, 13.238], [9.465, 2.635, 5.595], [0.265, 5.062, 13.48], [4.958, 1.707, 6.346], [1.26, 6.576, 5.646], [10.224, 6.617, 6.21], [4.723, 8.249, 10.984], [5.35, 5.461, 12.983], [5.6, 2.912, 10.339], [7.815, 6.091, 12.052], [5.891, 5.716, 7.314], [1.317, 1.88, 8.613], [0.708, 3.971, 7.117], [6.428, 0.075, 9.652], [6.268, 5.687, 11.718], [0.189, 0.71, 8.772], [9.818, 6.382, 7.782], [9.098, 9.867, 12.431], [0.458, 9.828, 7.938], [9.933, 0.17, 5.646], [6.439, 1.518, 10.463], [9.016, 1.282, 6.363], [2.772, 4.859, 11.97], [6.062, 6.858, 6.14], [10.312, 0.176, 10.3], [9.345, 1.273, 7.983], [4.539, 5.926, 8.205], [3.524, 7.746, 10.003], [2.402, 7.455, 7.675], [9.4, 7.92, 10.705], [9.585, 5.311, 5.472], [4.313, 9.316, 13.87], [1.53, 5.774, 14.241], [4.741, 8.423, 7.726], [5.321, 9.635, 10.376], [9.164, 9.527, 10.85], [5.104, 2.772, 8.828], [5.101, 6.449, 16.414], [5.697, 9.625, 5.649], [1.774, 3.389, 8.182], [10.399, 5.956, 12.17], [5.662, 4.224, 6.714], [9.774, 2.358, 15.952], [3.788, 7.325, 8.482], [7.872, 9.898, 9.957], [4.956, 4.709, 22.879], [8.456, 9.962, 22.897], [6.706, 2.045, 21.782], [8.456, 0.93, 21.505], [4.596, 10.518, 18.769], [1.395, 2.412, 17.598], [6.708, 8.667, 23.266], [4.957, 3.456, 21.294], [8.46, 8.711, 21.312], [10.225, 7.402, 19.668], [6.799, 4.734, 19.284], [6.704, 5.856, 23.312], [6.703, 0.61, 23.318], [3.211, 2.385, 19.638], [6.528, 2.29, 19.701], [1.466, 3.64, 19.233], [5.157, 8.673, 19.172], [6.812, 9.063, 16.1], [6.69, 7.499, 19.734], [4.956, 0.929, 21.497], [10.393, 4.339, 16.602], [2.964, 6.205, 18.028], [4.956, 9.963, 22.894], [1.456, 0.93, 21.498], [1.456, 4.71, 22.885], [10.325, 1.051, 17.834], [4.958, 8.708, 21.311], [8.341, 3.551, 19.076], [8.454, 4.709, 22.883], [4.922, 2.537, 17.521], [3.206, 0.613, 23.315], [6.99, 9.611, 18.352], [1.751, 10.578, 18.742], [8.375, 1.776, 18.004], [3.208, 7.299, 21.792], [10.202, 3.417, 23.258], [10.339, 6.392, 16.29], [10.349, 2.137, 19.677], [5.055, 3.862, 19.202], [1.205, 8.739, 19.132], [10.209, 8.669, 23.268], [8.467, 8.26, 19.028], [4.832, 5.436, 17.686], [3.959, 3.159, 14.175], [8.457, 6.184, 21.499], [10.205, 2.047, 21.786], [9.87, 9.711, 18.645], [10.208, 7.3, 21.793], [3.208, 5.858, 23.312], [1.731, 4.863, 17.402], [8.432, 4.621, 17.011], [8.086, 7.67, 17.163], [3.268, 7.72, 19.542], [3.207, 3.417, 23.25], [1.451, 3.457, 21.3], [10.207, 0.612, 23.319], [3.206, 2.046, 21.781], [8.456, 3.457, 21.297], [9.476, 4.971, 14.493], [10.206, 5.857, 23.312], [1.458, 6.182, 21.498], [3.148, 4.912, 19.548], [1.456, 8.708, 21.311], [8.34, 6.196, 15.72], [1.456, 9.964, 22.893], [6.707, 7.3, 21.791], [6.705, 3.415, 23.252], [3.192, 1.22, 17.996], [5.956, 0.312, 16.285], [3.233, 1.002, 15.968], [4.957, 6.182, 21.494], [3.206, 8.67, 23.265], [1.65, 0.875, 13.628], [1.953, 10.577, 15.166], [10.704, 1.825, 12.549], [6.464, 1.043, 18.127], [8.125, 8.054, 14.618], [9.242, 9.3, 14.116], [10.165, 4.444, 18.718], [6.344, 6.092, 15.54], [0.665, 10.449, 16.274], [5.217, 7.913, 17.203], [9.007, 1.851, 13.439], [5.19, 1.976, 15.426], [3.348, 1.819, 12.891], [1.868, 2.293, 11.377], [3.587, 5.109, 13.773], [5.533, 8.665, 14.649], [2.898, 9.101, 14.734], [10.839, 8.712, 14.294], [1.356, 7.41, 15.458], [3.616, 6.371, 15.731], [1.799, 7.816, 17.454]]}, "run_times": ["melt and quench of 2 cells with the learned potential PET-MAD, 64 runs (165 atoms): 1,991 to 5,880 s each on 4 vCPUs (AMD EPYC, Intel Xeon).", "r²SCAN relaxation, 128 runs (165 atoms): 129 to 1,307 s each on 16 vCPUs (AMD EPYC, Intel Xeon).", "HSE06 single point, 4 runs (165 atoms): 437 to 1,139 s each on 16 vCPUs (AMD EPYC, Intel Xeon)."]}